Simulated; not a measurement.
{"formula": "KNaPbF6", "space_group": "P-31c", "property": "electric field gradients and quadrupole couplings", "method": {"name": "r²SCAN", "program": "dft", "known_error": "In our tests on 74 crystals, 83 quadrupole couplings of various elements lay typically 10% from the measured ones, and within 25% four times in five, though small ones can be far off."}, "notes": ["The gradients are for atoms at rest. Vzz is the tensor's principal value of largest size. A coupling is the size of eQVzz/h, for the isotope's tabulated quadrupole moment Q (Stone, IAEA, INDC(NDS)-0833, 2021).", "Spin–orbit coupling is left out, which can move the gradients at and beside Pb. In our tests it moved some heavy elements' by next to nothing, and Bi's in Bi₂Se₃ by over half.", "We haven't compared a gradient at Pb with measurement, so the known error doesn't cover it.", "The remaining notes are on the crystal's structure and ground state.", "The gap of a halide in r²SCAN is typically 25 to 35% too narrow, by our tests."], "caution": "The crystal's structure or ground state is in some doubt; see the notes after the results.", "values": {"sites": {"K": {"Vzz_1e21_V_per_m2": -0.135, "asymmetry": 0.0, "isotope": "39K", "quadrupole_coupling_size_MHz": 0.197, "highest_NQR_line_MHz": 0.098}, "Na": {"Vzz_1e21_V_per_m2": 0.44, "asymmetry": 0.0, "Vzz_axis": "along c", "isotope": "23Na", "quadrupole_coupling_size_MHz": 1.11, "highest_NQR_line_MHz": 0.554}, "Pb": {"Vzz_1e21_V_per_m2": 6.75, "asymmetry": 0.0}, "F": {"Vzz_1e21_V_per_m2": 13.0, "asymmetry": 0.09}}}, "structure": {"cell": {"a": 5.865, "c": 10.874}, "sites": [["K", "2b", 0, 0, 0], ["Na", "2c", "1/3", "2/3", 0.25], ["Pb", "2d", "2/3", "1/3", 0.25], ["F", "12i", 0.0282, 0.3814, 0.6447]], "relaxed_in": "r²SCAN", "starting_structure": "a calculated one from the Alexandria database"}, "ground_state": {"method": "r²SCAN", "program": "dft", "energy_above_hull_meV_per_atom": 18, "magnetic_order": "none"}, "notes_on_the_results": {"notes": ["The remaining notes are on the crystal's structure and ground state.", "The crystal lies 18 meV per atom above another structure of this formula, one built by analogy with a form of KNaSnF₆, in space group Pna2_1."]}, "run_times": {"this_property": ["r²SCAN single point with electric field gradients (18 atoms, 150 k-points): 18 s on 4 vCPUs (Intel Xeon)."]}}